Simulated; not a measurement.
{"formula": "CePd2Sn2", "space_group": "P2_1/m", "property": "relaxed structure and formation energy", "method": {"name": "r²SCAN", "program": "dft", "known_error": "On alloys and other crystals with few anions or none in our tests, it missed measured formation enthalpies by 0.05 eV per atom and volumes by 1.5% on average."}, "notes": ["A learned potential took the relaxation's first steps, and DFT finished it. No distortion of lower symmetry was looked for, except any that an order of spins or orbitals brings, so the crystal may be unstable against one.", "The values with spin–orbit coupling rest on a further run, with no atom moved and the spins started along c. All the others leave it out.", "The hull is built from a list of measured and predicted phases of these elements, in the same method. Most of those were relaxed by a learned potential and then loosely by DFT, which in a few left the potential's cell as it was.", "In our tests the cohesive energies of 22 transition metals missed by 0.4 eV per atom on average, and a compound carries its elements' errors in proportion.", "The states at the Fermi level are averaged over about 0.1 eV.", "A label such as Pd1 counts that element's sites, in the structure's order.", "r²SCAN leaves the 4f electron of trivalent Ce at the Fermi level, which can make an insulator a metal. A partly filled 4f shell has several states in r²SCAN, and a calculation can end in one that is up to 0.1 eV per atom above the lowest. r²SCAN puts grey tin, the reference for Sn, about 0.1 eV per atom too far below white tin, the metal (against the real difference in Mehl et al., arXiv:2010.07168). So a metal's formation energy can be about 0.1 eV too high for each Sn atom, as our fit to measured intermetallics also finds, with a wide scatter. That changes its energy above the hull only where elemental Sn is a competing phase.", "r²SCAN can give a metal moments that are too large, or that the real one lacks, and can choose the wrong order.", "The moment on Ce is the spin alone, without the orbital moment, which opposes the spin and is usually larger."], "caution": "Some of these results are doubtful; see the notes after them.", "structure": {"cell": {"a": 4.64, "b": 4.617, "c": 10.503, "beta": 91.29}, "sites": [["Ce", "2e", 0.239, 0.25, 0.2446], ["Pd", "2e", 0.2558, 0.25, 0.6289], ["Pd", "2e", 0.7889, 0.25, 0.001], ["Sn", "2e", 0.2798, 0.25, 0.8767], ["Sn", "2e", 0.7499, 0.25, 0.5004]], "relaxed_in": "r²SCAN", "before_relaxation": {"source": "a calculated one from the Materials Project", "space_group": "P4/nmm", "origin_choice": 2, "cell": {"a": 4.578, "c": 10.735}, "sites": [["Ce", "2c", 0.25, 0.25, 0.2444], ["Pd", "2a", 0.75, 0.25, 0], ["Pd", "2c", 0.25, 0.25, 0.6303], ["Sn", "2b", 0.75, 0.25, 0.5], ["Sn", "2c", 0.25, 0.25, 0.8727]]}}, "values": {"formation_energy_eV_per_atom": -0.802, "energy_above_hull_meV_per_atom": 0, "cohesive_energy_eV_per_atom": 4.54, "band_gap_eV": 0.0, "states_at_fermi_level_per_eV_per_atom": 0.57, "unenhanced_sommerfeld_coefficient_mJ_per_K2_per_mol_of_atoms": 1.35, "density_g_per_cm3": 8.72, "volume_Å3_per_atom": 22.49, "magnetic_order": "antiferromagnetic", "kind_of_order_is_decided_in_this_method": false, "net_moment_μB_per_formula_unit": 0.0, "formation_energy_with_spin_orbit_eV_per_atom": -0.797, "band_gap_with_spin_orbit_eV": 0.0, "states_at_fermi_level_with_spin_orbit_per_eV_per_atom": 0.57, "dimensions_of_bonding": 3, "is_polar": false, "nearest_neighbours_Å": {"Pd–Sn": 2.6, "Ce–Pd": 3.27}, "neighbours": {"Ce": "8 Pd at 3.27 to 3.65 Å and 8 Sn at 3.47 to 3.56 Å [1 more Sn at 3.87 Å]", "Pd1": "5 Sn (1 at 2.60, 3 at 2.68 and 1 at 2.69 Å) and 4 Ce (2 at 3.53 and 2 at 3.54 Å)", "Pd2": "4 Sn (1 at 2.65, 2 at 2.66 and 1 at 2.67 Å), 2 Pd at 3.03 Å and 4 Ce (1 at 3.27, 2 at 3.46 and 1 at 3.65 Å) [2 more Pd at 3.54 Å]", "Sn1": "5 Pd at 2.60 to 2.67 Å and 4 Ce (2 at 3.47 and 2 at 3.55 Å) [1 more Ce at 3.87 Å]", "Sn2": "4 Pd (3 at 2.68 and 1 at 2.69 Å), 4 Sn at 3.27 Å and 4 Ce (3 at 3.54 and 1 at 3.56 Å) [distorted cuboctahedron]"}, "lowest_mixture_of_other_formulas": [{"formula": "CePd3Sn2", "space_group": "Pnma", "share_of_atoms": 0.6, "formation_energy_eV_per_atom": -0.782, "structure_is_from": "OQMD"}, {"formula": "CePdSn2", "space_group": "P2_1/m", "share_of_atoms": 0.4, "formation_energy_eV_per_atom": -0.774, "structure_is_from": "OQMD"}], "energy_above_that_mixture_meV_per_atom": -24}, "notes_on_the_results": {"notes": ["The crystal's relaxation began in space group P4/nmm with 10 atoms in the primitive cell, and didn't keep that symmetry.", "The formation energy is relative to fcc Ce, fcc Pd (ferromagnetic in r²SCAN, unlike the real metal; the moments lower it by about 10 meV per atom) and grey Sn.", "By learned potentials' estimate, a mixture with Ce₃Pd₄Sn₆ (from the Materials Project, space group Pnma), which is not calculated here, lies about 13 meV per atom below the lowest calculated mixture of competing phases. Such an estimate is often off by about 5 meV per atom. The estimate rests on a structure that a learned potential relaxed, and DFT didn't.", "Another structure of this formula, one from the Materials Project in space group P4/nmm, lies 2 meV per atom above the crystal, which counts as a tie, and has nearly the same volume.", "The relaxed crystal is itself among the listed phases, one from OQMD.", "The magnetic order is undecided, since the lowest states are too close to rank with confidence."]}, "run_times": {"relaxation_and_ground_state": ["r²SCAN single point, 5 runs (10 atoms): from 34 s (196 k-points, light settings) to 3.9 min (196 k-points, spin-polarised, light settings) on 4 vCPUs (AMD EPYC), summing to 8.4 min.", "r²SCAN single point, 15 runs (spin-polarised): from 34 s (20 atoms, 98 k-points, light settings) to 14 min (20 atoms, 192 k-points) on 16 vCPUs, summing to 70 min.", "r²SCAN relaxation, 5 runs (spin-polarised): from 88 s (10 atoms, 192 k-points, 6 steps) to 8.9 min (20 atoms, 84 k-points, 19 steps) on 16 vCPUs, summing to 26 min.", "r²SCAN relaxation, 3 runs (20 atoms, spin-polarised): from 10 min (84 k-points, 7 steps) to 49 min (192 k-points, 20 steps) on 32 vCPUs (AMD EPYC), summing to 70 min.", "r²SCAN single point with band energies (20 atoms, 192 k-points, bands at 158 k-points, spin-polarised): 3.8 min on 16 vCPUs (AMD EPYC).", "r²SCAN single point with density of states (20 atoms, 48 k-points, 384-point k-mesh for the density of states, spin-polarised): 2.0 min on 16 vCPUs (AMD EPYC).", "r²SCAN+SOC single point with density of states, with its SCF unconverged (20 atoms, 48 k-points, 384-point k-mesh for the density of states): 43 min on 16 vCPUs (AMD EPYC).", "r²SCAN+SOC single point with density of states (20 atoms, 48 k-points, 384-point k-mesh for the density of states): 35 min on 32 vCPUs (AMD EPYC).", "Together these used 95 vCPU-hours."]}}